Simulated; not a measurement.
{"formula": "Rb3K5Cl8", "space_group": "R-3m", "property": "Bader charges", "method": {"name": "r²SCAN+rVV10, with Bader's analysis of the density", "program": "our DFT code", "known_error": "In our tests on over 100 crystals, our DFT code's and VASP's mean charges of an element differed by 0.01 e in the median, and by about 0.3 e at most, in perchlorates, where our DFT code's match a calculation with all the electrons."}, "notes": ["A Bader charge is not an oxidation state: in a salt it's usually smaller, and in an alloy it also counts how the atoms share the space.", "Our own script averages the atoms' charges, and gives any maximum of the density on a bond between two like atoms of a non-metal or metalloid to those atoms.", "The remaining notes are on the crystal's structure and ground state.", "The gap of a halide in r²SCAN+rVV10 is typically 25 to 35% too narrow, by our tests."], "structure": {"cell": {"a": 8.981, "c": 22.029}, "sites": [["Rb", "9d", 0.5, 0, 0.5], ["K", "3a", 0, 0, 0], ["K", "3b", 0, 0, 0.5], ["K", "9e", 0.5, 0, 0], ["Cl", "6c", 0, 0, 0.2547], ["Cl", "18h", 0.1637, 0.8363, 0.5864]], "relaxed_in": "r²SCAN+rVV10", "starting_structure": "a calculated one from the Alexandria database"}, "values": {"mean_charges_e": {"Rb": 0.85, "K": 0.85, "Cl": -0.85}, "mean_basin_volumes_Å3": {"Rb": 28.2, "K": 21.7, "Cl": 39.6}}, "ground_state": {"method": "r²SCAN+rVV10", "program": "our DFT code", "energy_above_hull_meV_per_atom": 6, "magnetic_order": "none"}, "run_times": {"this_property": ["Our DFT code, r²SCAN+rVV10 single point with Bader charges (16 atoms, 108 k-points): 13 s on 16 vCPUs (Intel Xeon)."]}}